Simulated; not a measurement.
{"formula": "Ba4SrAu4", "space_group": "C2/m", "property": "Mössbauer parameters", "of": {"nucleus": "197Au"}, "method": {"name": "r²SCAN", "program": "dft", "known_error": "Those of linear gold(I) were 11 to 38% too small, and those of square-planar gold(III) up to 1.9 mm/s off, most of all where the measured one is near zero."}, "notes": ["Spin–orbit coupling is left out, which can move the gradients at and beside Au. In our tests it moved some heavy elements' by next to nothing, and Bi's in Bi₂Se₃ by over half.", "The line was fitted to shifts from −1.47 to +2.45 mm/s, so one outside that range may be further off."], "values": {"sites": {"Au1": {"isomer_shift_mm_per_s": null, "quadrupole_splitting_mm_per_s": -0.57, "Vzz_1e21_V_per_m2": -5.35, "asymmetry": 0.01, "Vzz_axis": "along its bonds to Ba and Sr"}, "Au2": {"isomer_shift_mm_per_s": null, "quadrupole_splitting_mm_per_s": 0.66, "Vzz_1e21_V_per_m2": 6.23, "asymmetry": 0.04, "Vzz_axis": "towards a neighbouring Ba"}}}, "structure": {"cell": {"a": 15.488, "b": 4.685, "c": 11.437, "beta": 119.89}, "sites": [["Ba", "4i", 0.2013, 0, 0.8094], ["Ba", "4i", 0.3917, 0, 0.6078], ["Sr", "2a", 0, 0, 0], ["Au", "4i", 0.2024, 0, 0.2935], ["Au", "4i", 0.4066, 0, 0.0989]], "relaxed_in": "r²SCAN", "starting_structure": "a calculated one from the Alexandria database"}, "ground_state": {"method": "r²SCAN", "program": "dft", "energy_above_hull_meV_per_atom": 36, "magnetic_order": "none"}, "notes_on_the_results": {"notes": ["The parameters are for atoms at rest. Velocities are for the γ ray of 77.3 keV. The splitting has the sign of eQVzz, for the ground level's tabulated quadrupole moment Q of +547 mb (Stone, IAEA, INDC(NDS)-0833, 2021). A site's number counts its element's sites in the structure's order.", "At Au1 the isomer shift comes out as +8.70 mm/s.", "At Au2 the isomer shift comes out as +8.63 mm/s.", "By Löwdin's projections in the DFT code, Au1's d orbitals hold 9.71 electrons, and dxy + dx²−y² − (dxz + dyz)/2 − dz² is −0.01, with z along the axis of Vzz; Au2's d orbitals hold 9.73 electrons, and dxy + dx²−y² − (dxz + dyz)/2 − dz² is +0.01, with z along the axis of Vzz. These counts move charge from anions to cations, so they compare only between sites with like neighbours, and to about 0.03 electron. A positive imbalance makes Vzz more positive, but uneven p orbitals, which aren't counted, often outweigh it.", "The isomer shift is against a source in Pt, from the density at the nucleus by a straight line that is fitted to the measured shifts of 12 sites. It misses those by nearly a fifth of their range, so the shift isn't given as a value."]}, "run_times": {"this_property": ["r²SCAN single point with electric field gradients (9 atoms, 1,152 k-points): 1.9 min on 16 vCPUs (Intel Xeon).", "r²SCAN single point with electric field gradients on a coarser k-mesh as a check (9 atoms, 540 k-points): 76 s on 4 vCPUs (Intel Xeon).", "r²SCAN single point (9 atoms, 288 k-points): 22 s on 16 vCPUs (AMD EPYC).", "Together these used 41 vCPU-minutes."]}}